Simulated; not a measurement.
{"formula": "ScPuCl5", "space_group": "C2/c", "property": "magnetic ground state among collinear orders", "method": {"name": "r²SCAN+rVV10", "program": "dft", "known_error": "On compounds of Ce, Yb and the actinides in our tests, it told rightly whether a magnet has a net moment or is an antiferromagnet in 29 of 41, and gave moments to 30 of 43 that have no magnetic order."}, "notes": ["The moments are spins alone, and a site's is that within a sphere whose radius is about 0.4 of its atom's shortest bond.", "The values with spin–orbit coupling rest on a further run, with no atom moved and the spins started along c. All the others leave it out. A small change in an actinide's spin doesn't show that the coupling matters little.", "A partly filled 5f shell has several states in r²SCAN, and a calculation can end in one that is up to 0.1 eV per atom above the lowest, with another gap and another ranking of the magnetic orders.", "The moments on plutonium are the spins alone, without the orbital moment, which opposes the spin and is usually as large or larger. The real moments on plutonium, and their order, may be quite different, or they may vanish. With five 5f electrons plutonium's real moment is about 1 μB at most, and with six it is zero, so a larger spin here doesn't mean a larger real moment.", "r²SCAN puts the filled 5f levels of plutonium too high and the empty ones too low, so the real gap may be much wider than r²SCAN's, as it was by 1.5 to 2 eV in our tests of three dioxides.", "The ground state's two gaps alone don't show whether spin–orbit coupling has inverted the bands.", "With spin–orbit coupling a gap in r²SCAN+rVV10 is usually too narrow, unless the bands are inverted, so it needn't be nearer the real one than the gap without."], "caution": "Some of these results are doubtful; see the notes after them.", "structure": {"cell": {"a": 9.147, "b": 9.232, "c": 9.501, "beta": 112.25}, "sites": [["Sc", "4c", 0.25, 0.25, 0], ["Pu", "4e", 0, 0.0731, 0.25], ["Cl", "4e", 0, 0.7614, 0.25], ["Cl", "8f", 0.0729, 0.3274, 0.1212], ["Cl", "8f", 0.1997, 0.0064, 0.5575]], "relaxed_in": "r²SCAN+rVV10", "starting_structure": "a calculated one from the Alexandria database"}, "values": {"magnetic_order": "ferromagnetic", "kind_of_order_is_decided_in_this_method": true, "net_moment_μB_per_formula_unit": 6.0, "magnetisation_T": 0.38, "site_moments_μB": {"Sc": 0.2, "Pu": 5.26}, "with_spin_orbit": {"sizes_of_spin_moments_μB": {"Sc": 0.22, "Pu": 5.08}, "net_spin_moment_μB_per_formula_unit": 5.86}, "without_it_on_the_same_k_points": {"sizes_of_spin_moments_μB": {"Sc": 0.2, "Pu": 5.26}, "net_spin_moment_μB_per_formula_unit": 6.0}, "list_of_orders": [{"order": "parallel spins", "energy_meV_per_magnetic_atom": 0}, {"order": "spins opposed in none of the Pu–Pu pairs at 4.94 Å, half at 6.14 Å and half at 6.50 Å", "energy_meV_per_magnetic_atom": 3.1}, {"order": "spins opposed in half of the Pu–Pu pairs at 4.94 Å, all at 6.14 Å and half at 6.50 Å", "energy_meV_per_magnetic_atom": 3.6}, {"order": "spins opposed in half of the Pu–Pu pairs at 4.94 Å, half at 6.14 Å and none at 6.50 Å", "energy_meV_per_magnetic_atom": 3.9}, {"order": "spins opposed in all of the Pu–Pu pairs at 4.94 Å, none at 6.14 Å and all at 6.50 Å", "energy_meV_per_magnetic_atom": 6.4}]}, "ground_state": {"method": "r²SCAN+rVV10", "program": "dft", "energy_above_hull_meV_per_atom": 94}, "notes_on_the_results": {"notes": ["By their coarse meshes of k-points, the list's energies can be several meV off.", "The pairs that Cl bridges at over 140° are Sc–Cl–Sc at 5.20 Å (175°).", "This is the lowest state found from 11 collinear starts. The list's distances and energies, per Pu, are from rougher runs with fewer k-points, on the structure relaxed from parallel spins. With the full k-points, and relaxed only where that promised a gain, the best other state lies 3.1 meV per Pu higher. The list leaves out further states, from +5.6 up."]}}